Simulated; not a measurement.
{"formula": "C14H9CuN6S", "space_group": "P-1", "property": "refractive index and optical absorption", "method": {"name": "r²SCAN+rVV10 by independent particles, moved to HSE06's gap, without excitons, local fields, phonons or spin–orbit coupling", "program": "dft", "known_error": "In our tests on 54 crystals with direct gaps over 1.2 eV, it missed the refractive index measured below the gap by 3% on average, while Abbe numbers were about a quarter too high, and absorption near the edge was often only half the measured."}, "notes": ["The onsets share the error of HSE06's gap. In our tests on 80 compounds of Cu or Ag, HSE06 missed the measured gap by 0.35 eV on average, and was usually too narrow.", "Coordinates of k are in the reciprocal axes of the conventional cell.", "The remaining notes are on the crystal's structure and ground state.", "r²SCAN+rVV10 puts Cu's and Ag's filled d levels too high, so such a compound's gap is typically 0.6 to 1.1 eV too narrow, and can close."], "caution": "Some of these results are doubtful; see the notes after them.", "values": {"refractive_index_at_long_wavelengths": 1.97, "electronic_permittivity": 3.9, "refractive_index_at_589_nm": 2.14, "refractive_index_at_589_nm_by_polarisation": {"at 23° from c": 1.74, "at 45° from b": 2.14, "at 51° from a": 2.46}, "birefringence_at_long_wavelengths": 0.574, "birefringence_at_589_nm": 0.719, "abbe_number": null, "onset_of_direct_absorption_at_1_per_μm_eV": 2.06, "onset_above_band_gap_eV": 0.44, "onset_of_direct_absorption_at_10_per_μm_eV": 3.22, "direct_absorption_at_589_nm_per_μm": 1.5, "efficiency_of_an_ideal_solar_cell_0.5_μm_thick_by_direct_absorption_percent": 18.1}, "structure": {"cell": {"a": 5.629, "b": 8.407, "c": 13.746, "alpha": 84.65, "beta": 83.71, "gamma": 85.66}, "sites": [["Cu", "2i", 0.1018, 0.3456, 0.004], ["C", "2i", 0.0156, 0.9584, 0.8866], ["C", "2i", 0.1266, 0.8248, 0.3718], ["C", "2i", 0.1541, 0.0654, 0.8275], ["C", "2i", 0.1747, 0.7465, 0.6334], ["C", "2i", 0.2523, 0.5875, 0.6543], ["C", "2i", 0.3094, 0.7546, 0.8671], ["C", "2i", 0.3665, 0.35, 0.4299], ["C", "2i", 0.3806, 0.0134, 0.7863], ["C", "2i", 0.389, 0.6201, 0.0843], ["C", "2i", 0.4192, 0.6291, 0.3552], ["C", "2i", 0.4601, 0.8544, 0.8082], ["C", "2i", 0.4614, 0.1938, 0.4468], ["C", "2i", 0.4717, 0.8762, 0.2798], ["C", "2i", 0.4879, 0.5379, 0.6229], ["N", "2i", 0.0896, 0.8041, 0.9065], ["N", "2i", 0.1956, 0.6718, 0.3925], ["N", "2i", 0.2545, 0.9324, 0.3163], ["N", "2i", 0.3135, 0.8554, 0.5842], ["N", "2i", 0.4225, 0.3338, 0.9449], ["N", "2i", 0.4363, 0.273, 0.701], ["H", "2i", -0.0063, 0.7902, 0.6582], ["H", "2i", 0.051, 0.1329, 0.5981], ["H", "2i", 0.0867, 0.1881, 0.8129], ["H", "2i", 0.1621, 1.0046, 0.081], ["H", "2i", 0.1327, 0.5034, 0.6939], ["H", "2i", 0.1842, 0.3848, 0.4578], ["H", "2i", 0.3632, 0.6296, 0.8835], ["H", "2i", 0.353, 0.1029, 0.487], ["H", "2i", 0.3656, 0.1923, 0.2218], ["S", "2i", 0.1277, 0.5497, 0.1227]], "relaxed_in": "r²SCAN+rVV10", "starting_structure": "a measured one from the Crystallography Open Database"}, "ground_state": {"method": "r²SCAN+rVV10", "program": "dft", "energy_above_hull_meV_per_atom": 238, "magnetic_order": "none"}, "notes_on_the_results": {"notes": ["Every transition is moved up by 0.95 eV, which makes the least direct gap 1.62 eV, as in HSE06. That is also its band gap.", "The transition across r²SCAN+rVV10's least direct gap, at the zone-boundary point k = (0.5, 0, 0.5), is forbidden or nearly so: its Kane energy 2|p|²/m is under 0.01 eV. The first transition at that point whose mean Kane energy is 1 eV or more lies 2.96 eV higher.", "Direct absorption that is under 1 per μm, but can still matter in a thick piece, begins at the least direct gap of 1.62 eV.", "Some polarisation reaches 1 per μm at 1.99 eV, and at 2.54 eV all of them do, a spread of 0.54 eV. The first polarisation lies at 27° from c and the last at 23° from a, 80° apart.", "Up to 9 eV, the mean ε₂, smoothed by 0.1 eV, has peaks of 1.3 at 3.3 eV, 6.6 at 5.2 eV, 3.8 at 6.7 eV and 1.7 at 8.4 eV.", "Light of 589 nm lies above the direct gap, so the index there is the real part of a complex one, which we haven't tested and which can change fast with the wavelength. The mean index rises by 0.0468 from 656 to 486 nm, for an Abbe number of 24.2, which doesn't count, since the crystal absorbs at or near those wavelengths.", "Sunlight (AM1.5G) offers 24.7 mA/cm² above the band gap of 1.62 eV, of which a film 500 nm thick on a mirror, with no reflection at its front, absorbs 15.0. With only the radiative loss of a perfect absorber with that gap, a film's efficiency would be 18.1%. That is as uncertain as the absorption near the edge.", "The shift exceeds the gap that it corrects, so the strength of the absorption near the edge is uncertain. Local fields would lower the index and the absorption most for light polarised perpendicular to its chains."]}, "run_times": {"this_property": ["HSE06 single point with band energies (62 atoms, 20 k-points, bands at 7 k-points): 39 s on 32 vCPUs (AMD EPYC).", "r²SCAN+rVV10 single point with independent-particle optics (62 atoms, 60 k-points, 30-point k-mesh for the optics, 273 bands, k·p interpolation between the k-points): 68 s on 16 vCPUs (AMD EPYC).", "r²SCAN+rVV10 single point with independent-particle optics (62 atoms, 60 k-points, 1 k-point for the optics, 75 empty bands): 72 s on 16 vCPUs (AMD EPYC).", "Together these used 58 vCPU-minutes."]}}